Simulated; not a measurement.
{"formula": "AgGaTeSe", "space_group": "Cc", "property": "point defect", "of": {"defect": "Ga on Ag's site"}, "method": {"name": "HSE06 supercell at one k-point, with the atoms held where r²SCAN+rVV10 left them after a search in PBEsol, and corrected for its size", "program": "VASP 6.6.1, with our DFT code for the band gap and the permittivities, and pydefect 0.10.1 for the correction", "known_error": "This sort of defect wasn't checked systematically, but donors' levels deeper than 0.1 eV were 0.3 eV from measured ones on average, and anion vacancies' 0.5 eV."}, "notes": ["Charges from +2 to 0 were calculated, in a supercell of 48 atoms whose images lie 11.2 Å apart. There, at one mean-value k-point, away from Γ, VASP relaxed twelve defect structures with PBEsol, and then, with r²SCAN+rVV10, the best at each charge that the defect held. A relaxation stops, often at its first step in the second functional, once it is predicted to gain under 4 meV more in the first or 8 meV in the second, and that gain is counted. One that runs out of steps may have up to 50 meV left. The size correction (after Kumagai and Oba) uses a static permittivity of 11.2 to 11.7 by axis.", "Only the nearest neighbours are listed, so longer bonds may be left out.", "The remaining notes are on the crystal's structure and ground state.", "r²SCAN+rVV10 puts Cu's and Ag's filled d levels too high, so such a compound's gap is typically 0.6 to 1.1 eV too narrow, and can close."], "caution": "Some of these results are doubtful; see the notes after them.", "values": {"host_band_gap_eV": 1.29, "stable_charges": [2, 0], "further_charges_may_be_stable": true, "transition_levels": [{"charges": "+2/0", "above_valence_band_eV": 0.8, "below_conduction_band_eV": 0.5}]}, "structure": {"cell": {"a": 8.706, "b": 8.704, "c": 7.113, "beta": 126.12}, "sites": [["Ag", "4a", 0, 0.135, 0], ["Ga", "4a", 0.0229, 0.3848, 0.4991], ["Te", "4a", 0.152, 0.1351, 0.7505], ["Se", "4a", 0.1268, 0.3899, 0.2485]], "relaxed_in": "r²SCAN+rVV10", "starting_structure": "a calculated one from the Open Quantum Materials Database"}, "ground_state": {"method": "r²SCAN+rVV10", "program": "our DFT code", "energy_above_hull_meV_per_atom": 12, "magnetic_order": "none"}, "notes_on_the_results": {"notes": ["VASP then ran HSE06 on four of the defect's structures and on the perfect cell, with the atoms held. Those are the states that were stable in r²SCAN or might become so, and the hybrid hasn't tested any other charge. The valence-band top is the perfect cell's highest level, moved by r²SCAN's step from its k-point to the true top, and the gap of 1.3 eV is HSE06's by our DFT code. These values leave out spin–orbit coupling, which narrows the ground state's gap by 0.09 eV.", "As the Fermi level rises through the gap, the defect's charge goes from +2 to 0. (+2/0) lies 0.80 eV above the valence-band top and 0.50 eV below the conduction-band bottom. It takes more than one electron at once, but there the charge +1 lies 0.07 eV higher, so near that a negative U isn't shown. No negative state was found to be stable in the gap.", "Counting from the valence-band top, the study from r²SCAN+rVV10's energies, in the same gap, has (+2/0) at 0.72 eV.", "At a charge of +2, it has 2 Se at 2.50 Å and 2 Te at 2.66 Å, where Ag had 2 Se at 2.64 Å and 2 Te at 2.77 Å. At a charge of 0, it has 2 Se at 2.71 to 2.81 Å, 2 Te at 2.88 to 3.33 Å, 1 Ag at 2.93 Å and 2 Ga at 3.08 to 3.11 Å, where Ag had 2 Se at 2.64 Å and 2 Te at 2.77 Å (of which 1 Te is now 4.08 Å away), and lies 1.7 Å off the site.", "No run was made at a negative charge, since the search stops where PBEsol shows no level of the defect's own for more electrons, so such a state isn't ruled out."]}, "run_times": {"this_property": ["Our DFT code, r²SCAN single point, 2 runs (8 atoms): 15 s (48 k-points) and 31 s (180 k-points) on 4 vCPUs (AMD EPYC).", "Our DFT code, r²SCAN single point with band energies (8 atoms, 5×5×5 k-mesh, bands at 171 k-points): 18 s on 16 vCPUs (AMD EPYC).", "Our DFT code, r²SCAN single point with band energies, 2 runs (8 atoms): 15 s (80 k-points, bands at 4 k-points) and 20 s (5×5×5 k-mesh, bands at 5 k-points) on 4 vCPUs (AMD EPYC).", "Our DFT code, HSE06 single point with band energies (8 atoms, 75 k-points, bands at 1 k-point): 1.8 min on 16 vCPUs (AMD EPYC).", "Our DFT code, HSE06 single point (8 atoms, 75 k-points): 94 s on 16 vCPUs (AMD EPYC).", "Our DFT code, r²SCAN DFPT Γ-point phonons, permittivity and Born charges with their ground state (8 atoms, 5×5×5 k-mesh, 294-point k-mesh for the density and further k-points of its own for the field's response): 3.2 min on 16 vCPUs (AMD EPYC).", "pydefect, finite-size charge corrections, 15 runs: 2 to 3 s each on 4 vCPUs, summing to 32 s.", "Its runs, timed or not, include those on the perfect crystal, and the semilocal search for the defect's structures."]}}